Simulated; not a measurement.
{"formula": "BeSiN2", "space_group": "Pna2_1", "property": "electric field gradients and quadrupole couplings", "method": {"name": "r²SCAN", "program": "dft", "known_error": "In our tests on 74 crystals, 83 quadrupole couplings of various elements lay typically 10% from the measured ones, and within 25% four times in five, though small ones can be far off."}, "notes": ["The gradients are for atoms at rest. Vzz is the tensor's principal value of largest size. A coupling is the size of eQVzz/h, for the isotope's tabulated quadrupole moment Q (Stone, IAEA, INDC(NDS)-0833, 2021). A site's number counts its element's sites in the structure's order.", "The remaining notes are on the crystal's structure and ground state.", "The gap in r²SCAN is typically 20 to 30% too narrow, by our tests."], "caution": "Some of these results are doubtful; see the notes after them.", "structure": {"cell": {"a": 4.971, "b": 5.741, "c": 4.673}, "sites": [["Be", "4a", 0.083, 0.1252, 0], ["Si", "4a", 0.0851, 0.625, -0.0003], ["N", "4a", 0.0847, 0.1281, 0.3795], ["N", "4a", 0.079, 0.6221, 0.374]], "relaxed_in": "r²SCAN", "starting_structure": "a measured one from the Crystallography Open Database"}, "values": {"sites": {"Be": {"Vzz_1e21_V_per_m2": -0.048, "asymmetry": 0.49, "isotope": "9Be", "quadrupole_coupling_size_MHz": 0.061, "highest_NQR_line_MHz": 0.032}, "Si": {"Vzz_1e21_V_per_m2": -0.63, "asymmetry": 0.44}, "N1": {"Vzz_1e21_V_per_m2": -1.73, "asymmetry": 0.94, "Vzz_axis": "at 90° to its shortest bond (to Si)", "isotope": "14N", "quadrupole_coupling_size_MHz": 0.855, "highest_NQR_line_MHz": 0.842}, "N2": {"Vzz_1e21_V_per_m2": 1.85, "asymmetry": 0.97, "isotope": "14N", "quadrupole_coupling_size_MHz": 0.914, "highest_NQR_line_MHz": 0.908}}}, "ground_state": {"method": "r²SCAN", "program": "dft", "energy_above_hull_meV_per_atom": 0, "magnetic_order": "none"}, "notes_on_the_results": {"notes": ["By Löwdin's projections, N1's p orbital along the axis of Vzz holds 1.55 electrons, and the two across it 1.47 each on average; N2's p orbital along the axis of Vzz holds 1.44 electrons, and the two across it 1.52 each on average. These counts move charge from anions to cations, so they compare only between sites with like neighbours, and to about 0.03 electron. So small an imbalance says little about the gradient.", "Where the asymmetry is near 1, Vzz's sign and axis say little."]}, "run_times": {"this_property": ["r²SCAN single point with electric field gradients (16 atoms, 300 k-points): 23 s on 4 vCPUs (Intel Xeon).", "r²SCAN single point (16 atoms, 300 k-points): 35 s on 4 vCPUs (Intel Xeon).", "Together these used 3.9 vCPU-minutes."]}}